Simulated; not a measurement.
{"compound": "Sc(thd)3", "formula": "C33H57O6Sc", "g_per_mol": 594.8, "ligands_with_charges_guessed_from_their_bond_lengths": {"thd": "CC(C)(C)C(=O)C=C([O-])C(C)(C)C, bound by 2 O"}, "crystal": "The start is a measured structure (at 173 K, Aaron J. Rossini and Robert W. Schurko, 2006, doi:10.1021/ja060477w; COD 4110801). Some of its sites were disordered, and only one of each was kept. As it's used here, it's in C2/c and is made of molecules, with 4 C33H57O6Sc in a primitive cell.", "method": "Plane-wave PAW DFT in VASP 6.6.1, at 520 eV, without spin–orbit coupling. rev-vdW-DF2 relaxed the crystal, with its cell and in its starting symmetry unless a mode at Γ proved clearly unstable, and the free molecule. r²SCAN-D4, r²SCAN+rVV10 and, in all but the dearest crystals, PBE0-D4 are single points on those structures. The compound is taken to stay this crystal and to evaporate whole: melting, other crystal forms, the loss of a ligand and decomposition weren't calculated, so a value doesn't show that it can be sublimed. Each molecule is in a cube that keeps it over 9 Å from its images, with a dipole correction. The crystal's k-mesh is 2×2×1 for its energies, in a primitive cell of 13.3×13.3×22.9 Å, and repeats over at least 10.5 Å for its relaxation. PBE0's exact exchange is cut off at 7 Å in both phases. No larger or smaller molecule was tried in the vapour. Every method shares rev-vdW-DF2's harmonic vibrations. The crystal has no thermal expansion or disorder, which overstates the entropy of sublimation and the pressure. The gas is ideal, with one conformer and any mirror image. Above its melting point the real pressure is the liquid's, which is lower. The vibrations come from finite differences, of 0.007 Å in the gas and 0.015 Å in the crystal, in a cell of 388 atoms at one k-point, with Phonopy and no dipole–dipole correction. Imaginary modes count as real, and none as under 8 cm⁻¹. By our own approximation, each group that can turn has a weak further spring, so that its entropy tends to a free rotor's and doesn't grow without limit.", "known_errors": ["In a check against measurements, rev-vdW-DF2 met our marks for enthalpies and temperatures, but missed our mark for changes between like compounds. They're mostly halides, carbonyls, cyclopentadienyls and β-diketonates, with no amide or alkoxide. Some vibrations, single points and gases' shapes were redone after its first scores.", "On 69 measured crystals the enthalpy's mean error was 13% in rev-vdW-DF2, 13% in r²SCAN-D4, 19% in r²SCAN+rVV10 and 11% in PBE0-D4, with biases of +8%, +3%, +17% and +3%. Part of that is the measurements', as two of one compound differ by 13% on average, in the 39 that have several. In rev-vdW-DF2 the change between 92 like pairs was off by 14 kJ/mol (81% of its mean size), with the right sign in 40 of the 53 changes of 10 kJ/mol or more.", "On 29, the kelvins at which a measured pressure is reached were off by 8%, 12%, 8% and 12%, in that order of methods, and the pressures by a mean 1.0, 1.6, 1.0 and 1.7 powers of ten. For the 16 metal-organics, hypothetical packings included, log10 of the calculated pressure over the measured one averaged +1.2, +1.9, +0.1 and +2.4, and 9 M(acac)3's entropies of sublimation were 12 to 20% too high, which r²SCAN+rVV10's high enthalpies offset.", "Hypothetical packings were off by 24% in 25 enthalpies and 15% in 6 temperatures, in rev-vdW-DF2. The worst temperature, ZrBr4's, was off by -44%.", "A second DFT program, our DFT code, repeated 44 early crystals' static energies on the same structures. It differed by a mean 1.5% in r²SCAN+rVV10, but was always lower in rev-vdW-DF2: by 4 to 7% for compounds with carbon, and by up to 18% for halides.", "In small crystals, 680 eV (six tested) or finer grids (five) moved the static energies by 0.6% at most. Another 3 Å on the least vacuum and the mesh's least repeat (eleven) moved them by up to 0.3%, or 2% in SbI3. A larger cell for the vibrations moved six crystals' entropies by up to 1.6%, and their lowest optical modes by up to 7%, but in 39 whose first cell had forces of over 0.04 eV/Å it moved the entropy by up to 6%, and in 17 of those a low mode by 10 to 58%. ", "For a random 30 early molecules of over 35 atoms, a longer search of the gas's shapes, from another seed, gained at most 0.6 kJ/mol (0.3% of the static energy). "], "spin": {"net_unpaired_electrons": "0", "about": "No other spin of the crystal's own molecule was calculated."}, "sublimation": [{"change": "Sc(thd)3, crystal → Sc(thd)3, gas", "static_energy_kJ_per_mol": {"rev-vdW-DF2": 157.3, "r²SCAN-D4": 139.1, "r²SCAN+rVV10": 162.8, "PBE0-D4": 132.1, "range": "30.7 kJ/mol, 21% of their mean size"}, "enthalpy_at_298_K_kJ_per_mol": {"rev-vdW-DF2": 154.8, "r²SCAN-D4": 136.6, "r²SCAN+rVV10": 160.2, "PBE0-D4": 129.5, "range": "30.7 kJ/mol, 21% of their mean size"}, "entropy_at_298_K_and_1_bar_J_per_mol_K": 299, "zero_point_change_kJ_per_mol": -2.0}], "vapour_pressure_over_the_crystal": {"°C": [25, 125, 175, 225], "log10_Pa": {"r²SCAN-D4": [-3.3, 2.7, 4.6, 6.2], "r²SCAN+rVV10": [-7.4, -0.4, 1.9, 3.7], "PBE0-D4": [-2.1, 3.6, 5.5, 6.9]}, "K_at_which_it_is_133_Pa_(1_Torr)": {"rev-vdW-DF2": 439, "r²SCAN-D4": 386, "r²SCAN+rVV10": 454, "PBE0-D4": 366, "range": "88 K, 21% of their mean size"}}, "parts_of_the_first_static_energy_kJ_per_mol": {"parting_the_rigid_molecules_in_rev-vdW-DF2": 163.4, "their_relaxing_in_the_gas_in_rev-vdW-DF2": -6.0, "the_D4_term_of_r²SCAN-D4": 103.3, "the_D4_term_of_PBE0-D4": 159.6}, "in_rev-vdW-DF2": {"mean_bonds_Å": {"measured": {"Sc–O": 2.076}, "relaxed_crystal": {"Sc–O": 2.095}, "gas": {"Sc–O": 2.093}}, "crystal": {"density_g_per_cm3": 1.075, "short_contacts_between_molecules_Å": {"H···H": 2.13, "C···H": 2.77, "C···C": 3.41, "Sc···C": 4.18}, "lowest_optical_modes_at_Γ_cm-1": "18 18 22 23 25 26 27 29 30 31 31 32", "space_group": "C2/c", "hall_symbol": "-C 2yc", "cell_Å_and_degrees": [20.047, 17.334, 23.023, 90.0, 113.314, 90.0], "fractional_sites": "Sc 0.5000 0.5574 0.2500; Sc 0.5000 0.0508 0.2500; O 0.4474 0.6310 0.2906; O 0.5791 0.5605 0.3432; O 0.9439 0.9652 0.2686; O 0.4304 0.0580 0.2981; O 0.5611 0.1244 0.3235; O 0.4397 0.9586 0.1960; C 0.5084 0.6006 0.3994; C 0.0000 0.8528 0.2500; C 0.4513 0.6338 0.3478; C 0.5702 0.5670 0.3952; C 0.9475 0.8914 0.2656; C 0.3918 0.7618 0.3366; C 0.8176 0.1403 0.3126; C 0.3949 0.6766 0.4250; C 0.7037 0.5719 0.4596; C 0.6347 0.4470 0.4407; C 0.6213 0.5454 0.5154; C 0.8954 0.8722 0.3461; C 0.8965 0.7594 0.2783; C 0.8148 0.8724 0.2301; C 0.3896 0.6775 0.3568; C 0.6319 0.5340 0.4537; C 0.8894 0.8473 0.2799; C 0.5122 0.0982 0.3998; C 0.5000 0.8460 0.2500; C 0.4452 0.0686 0.3571; C 0.5666 0.1256 0.3811; C 0.4441 0.8847 0.2009; C 0.8126 0.5783 0.3337; C 0.8997 0.5679 0.4469; C 0.3813 0.9552 0.3732; C 0.1233 0.7517 0.4212; C 0.6533 0.1401 0.4971; C 0.6996 0.1420 0.4108; C 0.3104 0.8680 0.1491; C 0.3890 0.7534 0.1540; C 0.3873 0.8655 0.0850; C 0.8854 0.5439 0.3790; C 0.6357 0.1639 0.4285; C 0.3834 0.8413 0.1480; H 0.5065 0.6049 0.4458; H 0.0000 0.7901 0.2500; H 0.4429 0.7902 0.3671; H 0.3464 0.7940 0.3407; H 0.3871 0.7655 0.2875; H 0.7713 0.1733 0.3140; H 0.8131 0.0803 0.3269; H 0.8140 0.1394 0.2637; H 0.4452 0.7044 0.4578; H 0.3925 0.6177 0.4419; H 0.3489 0.7092 0.4273; H 0.7496 0.5437 0.4978; H 0.7046 0.6337 0.4715; H 0.7114 0.5667 0.4151; H 0.6787 0.4197 0.4808; H 0.6444 0.4376 0.3974; H 0.5831 0.4186 0.4346; H 0.6678 0.5203 0.5551; H 0.5717 0.5169 0.5144; H 0.6184 0.6070 0.5261; H 0.8520 0.8445 0.3567; H 0.9482 0.8545 0.3828; H 0.8904 0.9352 0.3487; H 0.8523 0.7323 0.2882; H 0.9483 0.7387 0.3143; H 0.8923 0.7381 0.2319; H 0.7711 0.8448 0.2403; H 0.8087 0.8548 0.1821; H 0.8083 0.9354 0.2305; H 0.0208 0.6034 0.4492; H 0.5000 0.7833 0.2500; H 0.8031 0.5651 0.2844; H 0.8118 0.6415 0.3390; H 0.7677 0.5539 0.3440; H 0.9061 0.6310 0.4532; H 0.9484 0.5400 0.4821; H 0.8532 0.5509 0.4581; H 0.3367 0.9333 0.3852; H 0.4324 0.9282 0.4055; H 0.3713 0.9375 0.3245; H 0.0785 0.7695 0.4347; H 0.1100 0.7703 0.3721; H 0.1728 0.7823 0.4523; H 0.6585 0.0770 0.5029; H 0.1118 0.6598 0.5139; H 0.7054 0.1662 0.5285; H 0.7090 0.0791 0.4143; H 0.7494 0.1707 0.4433; H 0.6892 0.1594 0.3621; H 0.3048 0.9311 0.1445; H 0.2651 0.8410 0.1096; H 0.3062 0.8510 0.1937; H 0.4394 0.7317 0.1516; H 0.3432 0.7271 0.1146; H 0.3868 0.7320 0.1983; H 0.3831 0.9285 0.0791; H 0.3428 0.8381 0.0451; H 0.4392 0.8469 0.0833"}, "gas": {"Sc(thd)3": {"search": "The learned potential OrbMol-v2 relaxed 32 shaken starts, with any groups turned, and no other isomer tried. DFT relaxed the shape that it has in the crystal's start, and the potential's lowest. They ended within 0.3 kJ/mol.", "ligand_atoms_at_bonding_distance": "Sc has 6 O", "dipole_D": 1.42, "symmetry_within_0.3_Å": {"symmetry_number": 2, "is_chiral": true}, "lowest_modes_cm-1": "12 13 17 17 24 24 28 29 30 33 35 36", "structure_Å": "Sc 0.372 -0.169 0.337; O 1.018 0.808 2.057; O -1.062 -0.900 1.681; O 1.464 -1.935 0.187; O 1.919 0.511 -0.906; O -0.768 1.547 -0.069; O -0.747 -0.860 -1.301; C -0.926 0.717 3.410; C 2.736 -1.539 -1.773; C -2.125 0.965 -1.922; C 0.344 1.219 3.073; C -1.560 -0.336 2.721; C 2.195 -2.371 -0.777; C 2.601 -0.137 -1.780; C -1.667 1.853 -0.931; C -1.644 -0.350 -2.063; C 2.409 1.791 4.333; C 1.207 3.531 2.963; C 0.230 2.743 5.136; C -2.730 -2.402 3.451; C -3.890 -0.714 1.986; C -3.491 -0.210 4.411; C 3.040 -4.265 0.594; C 3.356 -4.372 -1.893; C 1.049 -4.556 -0.922; C 4.194 1.737 -2.127; C 2.141 1.508 -3.568; C 4.078 -0.056 -3.881; C -2.841 3.403 0.606; C -3.269 3.637 -1.856; C -1.022 4.247 -0.919; C -2.714 -2.551 -2.460; C -0.952 -1.681 -4.035; C -3.252 -0.676 -4.040; C 1.027 2.317 3.899; C -2.916 -0.898 3.169; C 2.432 -3.887 -0.771; C 3.269 0.738 -2.850; C -2.218 3.281 -0.800; C -2.161 -1.293 -3.159; H -1.419 1.123 4.286; H 3.343 -1.997 -2.547; H -2.887 1.311 -2.611; H 2.307 0.925 5.006; H 2.956 2.582 4.871; H 2.999 1.483 3.459; H 1.747 4.333 3.493; H 0.231 3.928 2.640; H 1.779 3.249 2.068; H 0.076 1.904 5.832; H -0.753 3.161 4.867; H 0.787 3.526 5.675; H -3.699 -2.858 3.706; H -2.042 -2.561 4.297; H -2.319 -2.913 2.569; H -4.870 -1.150 2.237; H -3.501 -1.207 1.083; H -4.037 0.355 1.760; H -3.657 0.865 4.243; H -2.833 -0.330 5.287; H -4.464 -0.662 4.662; H 2.390 -3.930 1.414; H 4.031 -3.803 0.725; H 3.159 -5.358 0.659; H 4.356 -3.916 -1.824; H 3.480 -5.464 -1.817; H 2.940 -4.154 -2.889; H 0.369 -4.224 -0.126; H 1.157 -5.651 -0.867; H 0.594 -4.303 -1.894; H 4.638 2.431 -2.858; H 5.013 1.212 -1.610; H 3.630 2.317 -1.383; H 2.573 2.194 -4.315; H 1.551 2.092 -2.847; H 1.461 0.814 -4.089; H 4.516 0.638 -4.615; H 3.447 -0.770 -4.433; H 4.906 -0.611 -3.412; H -3.180 4.437 0.777; H -3.712 2.735 0.708; H -2.107 3.135 1.380; H -3.610 4.672 -1.699; H -4.152 2.982 -1.792; H -2.860 3.572 -2.877; H -1.362 5.284 -0.767; H -0.559 4.180 -1.917; H -0.256 4.010 -0.167; H -3.040 -3.286 -3.214; H -3.582 -2.300 -1.828; H -1.945 -3.011 -1.824; H -1.259 -2.422 -4.791; H -0.148 -2.111 -3.420; H -0.550 -0.800 -4.563; H -2.890 0.216 -4.576; H -4.140 -0.394 -3.453; H -3.571 -1.411 -4.796"}}}, "doubts": ["Some of these results are doubtful; see the notes after them."], "notes_on_the_results": {"doubts": ["Free Sc(thd)3 has 2 modes under 15 cm⁻¹ in size. Unless it's only a group's turning, such a mode swings too far in the harmonic model, and each may overstate the pressure two to four times."]}, "run_times": ["r²SCAN single point on a molecule, to choose its spin, in VASP (97 atoms): 109 s on 32 vCPUs (AMD EPYC).", "rev-vdW-DF2 relaxation of a crystal and its cell in VASP (388 atoms): 4,566 s on 32 vCPUs (AMD EPYC).", "rev-vdW-DF2 force constants of a crystal by finite differences in VASP, 74 runs (388 atoms): 1,724 to 5,371 s each on 32 vCPUs (AMD EPYC, Intel Xeon).", "phonons and free energies from the force constants, in Phonopy (388 atoms): 52 s on 4 vCPUs (AMD EPYC).", "single points on a crystal, up to r²SCAN+rVV10, in VASP (388 atoms): 3,866 s on 32 vCPUs (AMD EPYC).", "single points in VASP, with no result as it passed its time limit: 54,004 s on 32 vCPUs (AMD EPYC).", "single points on a crystal, up to PBE0, in VASP (388 atoms): 31,223 s on 60 vCPUs (Intel Xeon).", "rev-vdW-DF2 single point on a molecule in its crystal's shape, in VASP, 2 runs (97 atoms): 200 to 221 s each on 32 vCPUs (AMD EPYC, Intel Xeon).", "a search of a molecule's shapes, with the learned potential OrbMol-v2 (97 atoms): 515 s on 8 vCPUs (AMD EPYC).", "rev-vdW-DF2 relaxation of a molecule in VASP, 2 runs (97 atoms): 1,504 to 2,315 s each on 32 vCPUs (AMD EPYC).", "rev-vdW-DF2 force constants of a molecule by finite differences in VASP, 17 runs (97 atoms): 1,425 to 3,203 s each on 32 vCPUs (AMD EPYC, Intel Xeon).", "single points on a molecule, up to r²SCAN+rVV10, in VASP (97 atoms): 822 s on 32 vCPUs (AMD EPYC).", "single points on a molecule, up to PBE0, in VASP (97 atoms): 1,847 s on 32 vCPUs (AMD EPYC)."]}